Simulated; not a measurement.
{"material": "amorphous SiO₂/largely crystalline HfO₂ with an oxide layer of Ga, at 3.6×10¹⁴ cations/cm²", "family": "thinner and thicker dipole layers between amorphous silica and largely crystalline hafnia", "design": {"dopant": "Ga", "codopant": null, "share": 50, "cations": 4}, "added_cations_1e14_per_cm2": {"Ga": 3.63}, "method": "Learned potentials made this structure. NEP89 quenched the two films, and PET-MAD relaxed them, and then, with every mass set to 25 u, melted the middle of the stack at 5000 K, held it at 3200 K for 4.5 ps, cooled it to 1400 K in 9 ps and then to 100 K, and relaxed it. r²SCAN at 500 eV (PAW, Γ point, dipole correction) then relaxed it for up to 12 steps, towards 0.12 eV/Å. Atoms tagged 0 stayed where the potentials put them, and those tagged 2 moved as one body. The undoped stacks' and crystalline oxides' values were calculated beforehand in the DFT code, with the same PAW files. A threshold shift is the vacuum step of a blank, which is the same stack with a layer of HfO₂, less this stack's. The blank's layer has as many cations as this one. What HSE06 adds to the blank is taken from a blank with eight. No cell was tested for whether bonds still join the silica to the hafnia.", "check_against_measurements": "At this dose the method failed its check. With La, Al and Y, mean shifts from the blank were 0.165 V off, where predicting no shift gives 0.166, though the three came out in the measured order. From the stack with no layer, which wasn't the check's zero, they were 0.05 V off. The measured values were interpolated or scaled from other doses, and the other elements and quantities are unchecked at this one. No measured shift was compared for Ga.", "limits": "There is no silicon channel, gate metal or fixed charge, and the layer was put at the interface by hand. The potentials have no explicit long-range electrostatics. PET-MAD's energies favour large dipoles more than r²SCAN's do, so it probably exaggerates differences between layers. The slab's free faces can set its gap. The melt's height is fixed by an assumed volume for each oxide, which the added thickness mostly repeats.", "note": "This is one small glass. Its step scatters from glass to glass by 0.6 to 1.2 V, depending on the layer, so only the mean of many is a prediction. A state's shares are as the DFT code divides it among the atoms, and another division would give other shares.", "zero_of_the_shifts": "The blank only adds HfO₂ to HfO₂, which should shift nothing, yet its vacuum step lies 0.21 ± 0.05 V from that of the stack with no layer, for an unknown cause. So the zero of these shifts is unsure by about that much, and those from the blank were mostly more negative than the measured ones.", "threshold_shift_of_all_cells_V": {"mean": 0.1, "standard_error": 0.074, "cells": 126, "mean_from_the_stack_with_no_layer": 0.311}, "r2SCAN": {"vacuum_step_hafnia_less_silica_eV": -0.116, "slab_gap_eV": 3.253, "highest_filled_state_shares": {"O": 0.96, "Si": 0.0, "Hf": 0.04, "Ga": 0.0}, "lowest_empty_state_shares": {"O": 0.51, "Si": 0.05, "Hf": 0.26, "Ga": 0.18}, "threshold_shift_V": -0.569, "largest_force_left_eV_per_angstrom": 0.11, "dopants": {"Ga": {"effective_coordination_number": 3.82, "oxygen_bond_angstrom": 1.849, "share_of_its_oxygens_on_Si": 0.4, "share_of_its_oxygens_on_Hf": 0.8}}, "Si_O_Si_bridges": 41, "oxygens_on_one_Si": 14, "O_O_bonds": 0}, "structure_from_the_learned_potentials": {"cell_angstrom": [10.5, 10.5, 28.0], "elements": "O O O Si O Si Si Si O O O O O O Si O Si Si O O O O O O Si O Si O O Si Si Si O Si O O O Si Si O O O O O O O O Si O O O Si O Si O O O O O O Si O Si O Si O Si O Si O Si O O O O O O O Hf O O O O O O Hf Hf Hf O Hf O Hf O O Hf O O O O O O O O O O Hf O O Hf O O O O Hf O Hf Hf O O O O Hf O Hf O O Hf O O O Hf Hf O O Hf Hf Hf Hf O Hf Hf O O Hf O O Ga O Ga Ga O O Ga O", "tags": "1010001111111110011110001100010101011111001110111010111000000010011100001121121121221222111112221212112112221122111122222121122111112122222122211111111111", "positions_angstrom": [[3.98, 8.449, 10.944], [4.009, 0.845, 5.947], [1.984, 9.679, 13.345], [4.506, 9.771, 6.062], [3.148, 3.468, 6.414], [2.521, 4.906, 7.01], [4.154, 4.734, 9.68], [9.078, 2.951, 9.424], [4.836, 10.258, 12.562], [6.168, 4.058, 12.065], [8.624, 0.805, 14.991], [9.114, 7.131, 12.246], [10.278, 4.632, 12.19], [6.474, 7.537, 11.436], [5.746, 2.496, 12.394], [4.399, 2.02, 8.307], [7.486, 9.611, 6.253], [4.138, 1.954, 9.916], [4.467, 2.311, 13.404], [3.432, 0.544, 10.367], [8.718, 8.299, 10.015], [7.993, 0.663, 6.112], [10.472, 0.589, 6.496], [8.596, 8.468, 5.839], [4.535, 9.995, 11.007], [5.743, 4.449, 9.432], [9.773, 7.464, 6.395], [3.448, 8.718, 5.35], [9.188, 4.302, 8.524], [3.925, 1.577, 17.352], [3.411, 1.947, 7.009], [6.865, 4.366, 10.607], [0.634, 7.739, 5.505], [8.258, 2.09, 13.988], [2.069, 1.305, 7.668], [6.174, 9.167, 16.723], [9.967, 9.713, 12.774], [8.016, 7.202, 10.993], [0.125, 3.052, 12.0], [7.788, 3.081, 10.354], [2.666, 6.396, 6.302], [0.243, 10.16, 8.892], [7.854, 5.654, 10.541], [3.452, 3.393, 10.285], [9.762, 2.128, 13.172], [9.349, 5.873, 6.322], [5.801, 9.898, 9.964], [10.172, 6.042, 12.946], [0.806, 8.184, 10.446], [8.902, 1.745, 8.39], [5.442, 1.896, 10.901], [9.834, 4.478, 7.036], [4.216, 5.952, 10.757], [9.108, 0.745, 16.645], [10.273, 2.66, 10.476], [1.863, 9.152, 7.191], [10.144, 7.732, 7.972], [6.03, 9.548, 5.48], [9.42, 3.087, 6.23], [0.948, 4.583, 7.184], [9.185, 1.55, 6.79], [3.348, 5.159, 8.368], [5.084, 7.306, 10.573], [7.209, 9.273, 7.816], [2.166, 7.961, 6.076], [6.454, 0.75, 18.947], [10.22, 8.634, 9.331], [7.942, 3.427, 14.754], [1.078, 0.036, 7.552], [4.611, 9.432, 7.659], [5.838, 8.989, 8.614], [5.655, 7.423, 9.002], [2.175, 1.397, 14.489], [1.879, 7.042, 15.971], [1.701, 4.346, 22.597], [2.465, 4.603, 14.328], [9.535, 5.958, 14.382], [4.14, 0.837, 22.647], [7.158, 9.372, 18.469], [8.012, 4.659, 17.935], [1.736, 2.599, 20.64], [4.679, 6.914, 16.859], [1.7, 0.846, 22.594], [6.952, 7.84, 22.598], [0.579, 0.943, 18.962], [5.577, 4.34, 21.124], [0.329, 4.342, 21.122], [8.246, 6.089, 22.222], [0.151, 4.344, 18.975], [6.843, 2.7, 18.476], [4.667, 6.464, 13.899], [9.407, 6.038, 18.731], [2.166, 9.074, 17.621], [4.142, 4.339, 22.648], [5.577, 0.838, 21.125], [9.39, 0.842, 22.65], [9.838, 6.417, 16.843], [1.738, 9.59, 20.64], [5.436, 8.068, 18.945], [9.393, 4.341, 22.647], [4.054, 0.462, 16.138], [7.851, 7.38, 18.519], [9.709, 2.593, 20.832], [1.1, 6.919, 12.974], [8.543, 1.986, 17.501], [8.244, 9.588, 22.223], [9.714, 9.594, 20.834], [4.46, 2.588, 20.834], [5.868, 7.43, 15.105], [10.363, 3.694, 16.294], [6.987, 6.091, 20.638], [9.712, 6.091, 20.828], [0.202, 0.969, 16.31], [2.753, 6.482, 14.337], [0.14, 7.688, 18.934], [8.798, 4.836, 15.907], [8.242, 2.59, 22.224], [4.462, 9.588, 20.832], [6.988, 9.585, 20.641], [6.952, 4.343, 22.594], [1.702, 7.839, 22.591], [3.707, 10.498, 14.169], [1.738, 6.087, 20.635], [0.511, 8.05, 16.907], [10.346, 9.047, 15.192], [4.462, 6.088, 20.831], [0.326, 0.844, 21.124], [3.762, 0.442, 18.575], [5.275, 2.445, 17.299], [5.719, 4.421, 18.996], [4.228, 8.893, 17.204], [0.667, 2.74, 17.806], [9.394, 7.839, 22.644], [2.578, 2.484, 17.368], [0.329, 7.84, 21.119], [5.58, 7.838, 21.124], [2.993, 6.088, 22.22], [2.992, 2.59, 22.223], [4.142, 7.838, 22.648], [6.223, 6.165, 18.081], [2.994, 9.587, 22.222], [6.986, 2.589, 20.641], [6.949, 0.839, 22.594], [0.43, 0.397, 14.303], [4.043, 8.712, 15.084], [1.631, 2.676, 12.255], [2.746, 2.994, 13.657], [8.842, 9.837, 17.374], [9.001, 8.601, 13.936], [0.945, 8.688, 12.151], [7.306, 8.364, 14.154], [7.039, 1.708, 13.01], [2.035, 10.348, 18.923], [6.954, 6.043, 16.096]]}, "structure_after_r2SCAN": {"cell_angstrom": [10.5, 10.5, 28.0], "elements": "O O O Si O Si Si Si O O O O O O Si O Si Si O O O O O O Si O Si O O Si Si Si O Si O O O Si Si O O O O O O O O Si O O O Si O Si O O O O O O Si O Si O Si O Si O Si O Si O O O O O O O Hf O O O O O O Hf Hf Hf O Hf O Hf O O Hf O O O O O O O O O O Hf O O Hf O O O O Hf O Hf Hf O O O O Hf O Hf O O Hf O O O Hf Hf O O Hf Hf Hf Hf O Hf Hf O O Hf O O Ga O Ga Ga O O Ga O", "tags": "1010001111111110011110001100010101011111001110111010111000000010011100001121121121221222111112221212112112221122111122222121122111112122222122211111111111", "positions_angstrom": [[4.001, 8.458, 10.949], [4.009, 0.845, 5.947], [2.069, 9.698, 13.322], [4.506, 9.771, 6.062], [3.148, 3.468, 6.414], [2.521, 4.906, 7.01], [4.168, 4.732, 9.666], [9.089, 2.957, 9.424], [4.922, 10.291, 12.532], [6.158, 4.132, 11.99], [8.67, 1.017, 15.029], [9.161, 7.036, 12.047], [10.224, 4.609, 12.379], [6.489, 7.551, 11.432], [5.795, 2.566, 12.36], [4.399, 2.02, 8.307], [7.486, 9.611, 6.253], [4.17, 1.965, 9.922], [4.51, 2.355, 13.353], [3.463, 0.563, 10.382], [8.689, 8.356, 9.964], [7.993, 0.663, 6.112], [10.472, 0.589, 6.496], [8.596, 8.468, 5.839], [4.567, 10.001, 11.005], [5.733, 4.42, 9.354], [9.773, 7.464, 6.395], [3.448, 8.718, 5.35], [9.188, 4.302, 8.524], [4.086, 1.867, 17.251], [3.411, 1.947, 7.009], [6.859, 4.392, 10.528], [0.634, 7.739, 5.505], [8.367, 2.248, 13.961], [2.069, 1.305, 7.668], [6.349, 9.557, 16.737], [10.021, 9.551, 12.95], [8.012, 7.216, 10.915], [0.175, 3.088, 12.001], [7.8, 3.107, 10.346], [2.666, 6.396, 6.302], [0.243, 10.16, 8.892], [7.787, 5.704, 10.371], [3.471, 3.398, 10.277], [9.846, 2.087, 13.104], [9.349, 5.873, 6.322], [5.814, 9.91, 9.946], [10.198, 6.123, 12.885], [0.797, 8.215, 10.443], [8.902, 1.745, 8.39], [5.491, 1.925, 10.884], [9.834, 4.478, 7.036], [4.244, 5.948, 10.744], [9.224, 1.071, 16.643], [10.303, 2.744, 10.467], [1.863, 9.152, 7.191], [10.144, 7.732, 7.972], [6.03, 9.548, 5.48], [9.42, 3.087, 6.23], [0.948, 4.583, 7.184], [9.185, 1.55, 6.79], [3.348, 5.159, 8.368], [5.1, 7.311, 10.581], [7.209, 9.273, 7.816], [2.166, 7.961, 6.076], [6.602, 1.081, 18.955], [10.209, 8.645, 9.332], [8.226, 3.686, 14.601], [1.078, 0.036, 7.552], [4.611, 9.432, 7.659], [5.838, 8.989, 8.614], [5.655, 7.423, 9.002], [2.189, 1.441, 14.396], [2.114, 7.112, 15.931], [1.936, 4.671, 22.581], [2.571, 4.638, 14.305], [9.596, 6.405, 14.361], [4.375, 1.162, 22.631], [7.331, 9.694, 18.475], [8.187, 4.944, 17.917], [1.972, 2.924, 20.625], [4.879, 7.214, 16.867], [1.935, 1.171, 22.578], [7.188, 8.165, 22.582], [0.793, 1.266, 18.919], [5.813, 4.665, 21.108], [0.565, 4.668, 21.106], [8.481, 6.414, 22.206], [0.336, 4.65, 18.944], [6.98, 3.004, 18.457], [4.722, 6.61, 13.845], [9.544, 6.332, 18.752], [2.377, 9.324, 17.602], [4.378, 4.664, 22.632], [5.813, 1.163, 21.109], [9.626, 1.167, 22.634], [10.004, 6.627, 16.842], [1.974, 9.916, 20.624], [5.623, 8.379, 18.936], [9.629, 4.666, 22.631], [4.193, 0.77, 16.029], [8.025, 7.688, 18.458], [9.944, 2.919, 20.816], [1.176, 6.897, 12.876], [8.681, 2.368, 17.43], [8.479, 9.914, 22.207], [9.949, 9.919, 20.818], [4.696, 2.914, 20.818], [5.926, 7.589, 15.046], [10.552, 4.005, 16.239], [7.223, 6.416, 20.622], [9.947, 6.416, 20.812], [0.301, 1.251, 16.244], [2.819, 6.501, 14.249], [0.343, 7.94, 18.917], [8.934, 5.072, 15.929], [8.478, 2.916, 22.209], [4.698, 9.913, 20.816], [7.224, 9.91, 20.625], [7.188, 4.668, 22.578], [1.937, 8.165, 22.575], [3.794, 10.625, 14.124], [1.974, 6.413, 20.619], [0.828, 8.152, 16.941], [10.476, 9.176, 15.392], [4.698, 6.414, 20.816], [0.562, 1.169, 21.108], [3.935, 0.736, 18.477], [5.439, 2.736, 17.241], [5.902, 4.73, 18.977], [4.458, 9.209, 17.202], [0.851, 3.06, 17.762], [9.629, 8.164, 22.628], [2.742, 2.781, 17.259], [0.565, 8.165, 21.103], [5.816, 8.163, 21.109], [3.229, 6.413, 22.204], [3.228, 2.915, 22.207], [4.378, 8.163, 22.632], [6.394, 6.471, 18.064], [3.229, 9.912, 22.206], [7.221, 2.914, 20.626], [7.185, 1.164, 22.578], [0.458, 0.421, 14.32], [4.241, 8.94, 15.1], [1.708, 2.82, 12.179], [2.785, 3.029, 13.622], [8.974, 10.231, 17.465], [9.183, 8.408, 14.229], [0.994, 8.711, 12.155], [7.445, 8.444, 14.172], [7.107, 1.873, 13.03], [2.222, 10.641, 18.875], [7.082, 6.256, 16.07]]}, "run_times": ["melt and quench of 2 cells with the learned potential PET-MAD, 64 runs (154 atoms): 1,950 to 4,652 s each on 4 vCPUs (AMD EPYC, Intel Xeon).", "r²SCAN relaxation, 128 runs (154 atoms): 86 to 663 s each on 16 vCPUs (AMD EPYC, Intel Xeon).", "HSE06 single point, 4 runs (154 atoms): 330 to 685 s each on 16 vCPUs (AMD EPYC, Intel Xeon)."]}